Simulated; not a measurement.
{"formula": "YTaO4", "space_group": "P2_1/c", "property": "band gap's change with temperature", "method": {"name": "the non-adiabatic theory of Allen, Heine and Cardona, with r²SCAN's electrons and harmonic phonons from displaced atoms in a supercell", "program": "VASP 6.6.1, with our DFT code for the Born charges and the electronic permittivity; UPET 0.3.1 for the learned potentials; phonopy 4.13.0 to test the phonons; and our own scripts for the force constants, the longest polar waves and Fröhlich's estimate", "known_error": "In our tests on tetrahedral group IV, III–V and II–VI semiconductors, 12 slopes near 300 K were typically 12% off measurement, mostly too gentle, and 15 zero-point shifts 40% off (most against the values in Miglio et al., arXiv:2011.12765), mostly too large in size, but other crystals may err far more: in LiH the method missed nearly all of the gap's measured fall from 0 to 300 K."}, "notes": ["Each shift, and each change of the cell, is from the static crystal, whose atoms are at rest. A band edge's shift is positive upward in energy. The edges' wave vectors are the ground state's, and a real or warm crystal may order its valleys otherwise. Excitons, spin–orbit coupling and the phonons' anharmonicity are left out.", "The phonons were calculated in one supercell, of 96 atoms and with one wave vector for its electrons, and interpolated to a mesh of 12×14×10, with a correction for longer polar waves.", "A broadening of the levels by 20 meV leaves the polar phonons' part of the slope unsure by about 20%, and usually too steep.", "With Ta, spin–orbit coupling can change an edge and its shift.", "Fröhlich's binding, αħω, is what the field of the polar phonons alone would give a carrier at its band edge, and is only for comparison. Its mass is the square of the mean of √m over directions and over the edge's bands, a polar phonon's energy from the edge.", "A band edge's k is in the reciprocal vectors of the cell that is given.", "The remaining notes are on the crystal's structure and ground state.", "In a wide-gap oxide of Ti, V, Nb, Ta, Mo or W, the gap in r²SCAN is typically 0 to 15% below the measured edge of absorption, by our tests."], "caution": "Some of these results are doubtful; see the notes after them.", "structure": {"cell": {"a": 7.515, "b": 5.311, "c": 7.542, "beta": 98.26}, "sites": [["Y", "4e", 0.146, 0.2218, 0.3897], ["Ta", "4e", 0.336, 0.7295, 0.1856], ["O", "4e", 0.1112, 0.5127, 0.1705], ["O", "4e", 0.1743, 0.0014, 0.1195], ["O", "4e", 0.3317, 0.6278, 0.9365], ["O", "4e", 0.4336, 0.0976, 0.8097]], "relaxed_in": "r²SCAN", "starting_structure": "a calculated one from the Alexandria database"}, "values": {"slope_at_300_K_meV_per_K": null, "zero_point_shift_meV": null, "shift_at_300_K_meV": null, "change_from_0_to_300_K_meV": null, "band_gap_at_300_K_in_r²SCAN_eV": null, "by_vibrations_at_a_fixed_lattice": {"slope_at_300_K_meV_per_K": -0.79, "zero_point_shift_meV": -594, "shift_at_300_K_meV": -724}, "valence_edge_at_a_fixed_lattice": {"at": "a point near k = (0.33, 0, −0.22)", "slope_at_300_K_meV_per_K": 0.49, "zero_point_shift_meV": 314, "shift_at_300_K_meV": 397}, "conduction_edge_at_a_fixed_lattice": {"at": "a point near k = (0.45, 0.46, 0.01)", "slope_at_300_K_meV_per_K": -0.3, "zero_point_shift_meV": -280, "shift_at_300_K_meV": -327}, "frohlich_coupling": {"hole": 4.5, "electron": 3.6}, "frohlich_binding_meV": {"hole": 342, "electron": 272}, "frohlich_mass_m_e": {"hole": 3.2, "electron": 2.0}, "mean_electronic_permittivity": 4.6, "mean_static_permittivity": 28.7, "mean_polar_phonon_meV": 76, "mean_phonon_meV": 45, "rms_displacement_along_one_axis_pm": {"O": {"0 K": 5.5, "300 K": 8.0}, "Y": {"0 K": 3.6, "300 K": 7.1}, "Ta": {"0 K": 2.7, "300 K": 5.9}}}, "ground_state": {"method": "r²SCAN", "program": "our DFT code", "energy_above_hull_meV_per_atom": 21, "band_gap_eV": 4.32, "band_gap_with_spin_orbit_eV": 4.27, "magnetic_order": "none"}, "notes_on_the_results": {"notes": ["The thermal expansion is left out, since in the learned potential PET-OMAD, which relaxes the structure in place of DFT, some modes change so steeply with strain that the approximation fails by 300 K, as it does near a soft mode or in a very anharmonic crystal.", "Taken at face value it gives a mean linear coefficient of 10.9 × 10⁻⁶/K.", "Without the expansion there are no totals, and the values at a fixed lattice aren't those of a real crystal.", "Halving that mesh moves the shifts at 0 and 300 K by 7 and 8 meV, and the slope by 0.04 meV/K.", "In a first supercell, of 48 atoms, a phonon branch came out imaginary or nearly so between the calculated wave vectors, so the run was repeated in one of 96 atoms, whose result this is.", "In the first supercell the gap's shifts at a fixed lattice, at 0 and 300 K, were −590 and −738 meV, with a slope of −0.853 meV/K, and may be far off.", "In VASP's runs for the vibrations, the gap between the wave vectors of the ground state's edges is 4.29 eV before any shift.", "The remaining notes are on the crystal's structure and ground state.", "The crystal lies 21 meV per atom above another structure of this formula, a measured one (COD 1535553) in space group P2/c."]}, "run_times": {"this_property": ["Our DFT code, r²SCAN single point (24 atoms, 32 k-points): 16 s on 4 vCPUs (Intel Xeon).", "Our DFT code, r²SCAN DFPT permittivity and Born charges with their ground state (24 atoms, 32 k-points, further k-points of its own for the field's response): 26 s on 16 vCPUs (AMD EPYC).", "The learned potential PET-OMAD, relaxation, and quasi-harmonic phonons in supercells (24-atom unit cell): 4.0 min on 16 vCPUs (AMD EPYC).", "Our DFT code, r²SCAN single point with band energies, 8 runs (24 atoms, 32 k-points): from 14 s (bands at 1 k-point) to 27 s (bands at 15 k-points) on 4 vCPUs (Intel Xeon), summing to 2.8 min."]}}